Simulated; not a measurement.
{"formula": "NiPtGe2", "space_group": "Pmn2_1", "property": "Bader charges", "method": {"name": "r²SCAN, with Bader's analysis of the density", "program": "our DFT code", "known_error": "In our tests on over 100 crystals, our DFT code's and VASP's mean charges of an element differed by 0.01 e in the median, and by about 0.3 e at most, in perchlorates, where our DFT code's match a calculation with all the electrons."}, "notes": ["Sites are numbered by element in the order of the structure's list, and are given only where an element's atoms differ by 0.05 e or more.", "A Bader charge is not an oxidation state: in a salt it's usually smaller, and in an alloy it also counts how the atoms share the space.", "Our own script averages the atoms' charges, and gives any maximum of the density on a bond between two like atoms of a non-metal or metalloid to those atoms.", "Electrons between the atoms, as in an electride, count as an atom's unless the density has a maximum there.", "The values leave out spin–orbit coupling."], "caution": "The crystal's structure or ground state is in some doubt; see the notes after the results.", "values": {"mean_charges_e": {"Ni": 0.0, "Pt": -0.81, "Ge": 0.41}, "charges_of_unlike_sites_e": {"Ge1": 0.46, "Ge2": 0.36}, "mean_basin_volumes_Å3": {"Ni": 12.1, "Pt": 19.2, "Ge": 14.3}}, "structure": {"cell": {"a": 3.615, "b": 5.519, "c": 6.006}, "sites": [["Ni", "2a", 0, 0.2511, 0], ["Pt", "2a", 0, 0.7444, 0.1159], ["Ge", "2a", 0, 0.0588, 0.3941], ["Ge", "2a", 0, 0.5695, 0.7167]], "relaxed_in": "r²SCAN", "starting_structure": "a calculated one from the Open Quantum Materials Database"}, "ground_state": {"method": "r²SCAN", "program": "our DFT code", "energy_above_hull_meV_per_atom": 24, "magnetic_order": "none"}, "notes_on_the_results": {"notes": ["The remaining notes are on the crystal's structure and ground state.", "The crystal lies 24 meV per atom above another structure of this formula, one from OQMD in space group P2_1/m."]}, "run_times": {"this_property": ["Our DFT code, r²SCAN single point with Bader charges (8 atoms, 672 k-points): 1.9 min on 4 vCPUs (Intel Xeon)."]}}